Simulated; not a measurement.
{"material": "Nb(110) on VB(111) (CrB structure)", "family": "metal films on ceramics with which they would react", "design": {"metal": "Nb(110)", "substrate": "VB(111)"}, "interface": "Nb(110) on VB(111) (CrB structure)", "metal_structure": "bcc", "model": "A clean film on a clean face, at 0 K. It is strained to a common cell with at least six of its atoms to a layer, and never to a smaller one or a multiple of that, even where the two lattices match, so it usually meets the face at many different sites. The work of adhesion is the work to part them, or twice the metal's surface energy if that is less. The contact angle follows from it by the Young–Dupré equation.", "method": "r²SCAN+rVV10 with PAW at 450 eV, in the DFT code. The learned potential PET-MAD searched for the face's reconstruction and the film's placing, and DFT relaxed the lowest that it found, with the ceramic's lower half held and the film's outer layers rigid. There is no dipole correction. Each material's crystal and surface energy, and an insulator's band edges, were calculated once beforehand, and aren't among this design's timed runs.", "check_against_measurements": {"summary": "This method failed its check. On 45 pairs that would react, changes in the work of adhesion were 1.3 J/m² from those of liquid drops, mostly read at second hand, where 0.45 was allowed and predicting none gives 0.94. Under half of the large changes had the right sign. The drops' works were divided by 0.78, for temperature. A real drop lies on the products of its reaction, while this film lies on the unreacted crystal. The angle was not scored, and the height and any barrier are unchecked.", "properties": {}}, "caution": "Some of these results are doubtful; see the notes after them.", "work_of_adhesion_J_per_m2": 4.82, "work_to_part_J_per_m2": 4.82, "work_to_part_before_sides_relax_J_per_m2": 5.29, "work_to_part_by_PET_MAD_J_per_m2": 4.31, "given_back_as_sides_relax_J_per_m2": {"film": 0.28, "ceramic": 0.2}, "contact_angle_degrees": 19, "metal_surface_energy_J_per_m2": 2.48, "ceramic_surface_energy_mean_of_both_faces_J_per_m2": 3.82, "first_layer_above_highest_ceramic_atom_angstrom": 1.74, "first_layer_to_nearest_ceramic_atom": {"Nb–B": {"least_angstrom": 2.16, "mean_angstrom": 2.43, "film_atoms": 9, "film_atoms_near_the_least": 7, "near_means_within_angstrom": 0.35}, "Nb–V": {"least_angstrom": 2.49, "mean_angstrom": 2.66, "film_atoms": 9, "film_atoms_near_the_least": 8, "near_means_within_angstrom": 0.35}}, "in_the_top_angstrom_of_a_cell_of_the_bare_face": "2 B and 2 V", "area_angstrom2": 69.9, "film_principal_strains": [0.0513, -0.0377], "angle_as_laid_between_film_shortest_in_plane_bond_and_face_shortest_repeat_degrees": 38.2, "k_mesh": [3, 3, 1], "crystals": ["VB is indexed in Cmcm, with a = 3.025 Å, b = 7.993 Å, c = 2.954 Å, as DFT relaxed it. It started from the Crystallography Open Database's entry 2107291, which PET-MAD relaxed first."], "structure_relaxed_by_PET_MAD": {"cell_angstrom": [[2.141, 8.181, 0.0], [-8.547, 0.0, 0.0], [0.0, 0.0, 28.88]], "elements": ["B", "B", "B", "B", "V", "V", "V", "V", "V", "V", "V", "V", "B", "B", "B", "B", "B", "B", "B", "B", "V", "V", "V", "V", "V", "V", "V", "V", "B", "B", "B", "B", "B", "B", "B", "B", "V", "V", "V", "V", "V", "V", "V", "V", "B", "B", "B", "B", "B", "B", "B", "B", "V", "V", "V", "V", "V", "V", "V", "V", "B", "B", "B", "B", "B", "B", "B", "B", "V", "V", "V", "V", "V", "V", "V", "V", "B", "B", "B", "B", "Nb", "Nb", "Nb", "Nb", "Nb", "Nb", "Nb", "Nb", "Nb", "Nb", "Nb", "Nb", "Nb", "Nb", "Nb", "Nb", "Nb", "Nb", "Nb", "Nb", "Nb", "Nb", "Nb", "Nb", "Nb", "Nb", "Nb", "Nb", "Nb", "Nb", "Nb", "Nb", "Nb", "Nb", "Nb", "Nb"], "positions_angstrom": [[-3.172, 3.619, 5.5], [-7.445, 3.619, 5.5], [-2.101, 7.709, 5.5], [-6.375, 7.709, 5.5], [-0.024, 1.686, 5.672], [-4.297, 1.686, 5.672], [1.047, 5.777, 5.672], [-3.226, 5.777, 5.672], [-2.092, 0.062, 6.098], [-6.365, 0.062, 6.098], [-1.021, 4.152, 6.098], [-5.295, 4.152, 6.098], [-2.204, 2.276, 6.079], [-6.477, 2.276, 6.079], [-1.133, 6.367, 6.079], [-5.407, 6.367, 6.079], [-3.124, 1.46, 7.49], [-7.398, 1.46, 7.49], [-2.054, 5.551, 7.49], [-6.327, 5.551, 7.49], [-3.235, 3.667, 7.68], [-7.508, 3.667, 7.68], [-2.164, 7.758, 7.68], [-6.438, 7.758, 7.68], [-1.03, 2.022, 8.067], [-5.303, 2.022, 8.067], [0.041, 6.113, 8.067], [-4.232, 6.113, 8.067], [-2.199, 0.146, 8.267], [-6.472, 0.146, 8.267], [-1.128, 4.237, 8.267], [-5.402, 4.237, 8.267], [-2.066, 3.414, 9.541], [-6.34, 3.414, 9.541], [-0.996, 7.505, 9.541], [-5.269, 7.505, 9.541], [-3.236, 1.535, 9.714], [-7.51, 1.535, 9.714], [-2.166, 5.626, 9.714], [-6.439, 5.626, 9.714], [0.044, 3.983, 10.137], [-4.232, 3.99, 10.129], [1.117, 8.068, 10.143], [-3.164, 8.071, 10.127], [-1.123, 2.096, 10.3], [-5.412, 2.101, 10.284], [-0.049, 6.186, 10.309], [-4.334, 6.193, 10.302], [-2.061, 1.276, 11.592], [-6.345, 1.284, 11.593], [-0.995, 5.367, 11.596], [-5.274, 5.378, 11.6], [-2.148, 3.484, 11.775], [-6.432, 3.494, 11.778], [-1.082, 7.576, 11.761], [-5.363, 7.58, 11.78], [0.031, 1.846, 12.199], [-4.232, 1.859, 12.109], [1.106, 5.944, 12.24], [-3.16, 5.929, 12.185], [-0.072, 4.053, 12.355], [-4.341, 4.066, 12.348], [1.012, 8.136, 12.37], [-3.27, 8.133, 12.326], [-0.979, 3.223, 13.782], [-5.234, 3.251, 13.737], [0.084, 7.315, 13.707], [-4.175, 7.31, 13.709], [-2.174, 1.33, 13.788], [-6.386, 1.347, 13.807], [-1.075, 5.43, 13.806], [-5.351, 5.471, 13.82], [-3.15, 3.744, 14.153], [-7.39, 3.777, 14.095], [-2.099, 7.889, 14.077], [-6.362, 7.952, 14.231], [0.024, 1.927, 14.397], [-4.266, 1.874, 14.159], [1.03, 6.006, 14.579], [-3.186, 5.964, 14.372], [-10.616, 9.962, 16.319], [-11.882, 12.545, 16.242], [-7.799, 10.06, 16.308], [-8.983, 12.908, 16.395], [-10.262, 15.534, 16.139], [-13.584, 9.891, 16.374], [-6.171, 12.663, 16.347], [-6.987, 15.507, 16.083], [-4.383, 15.207, 16.591], [-11.455, 8.589, 18.694], [-12.627, 11.339, 18.7], [-8.622, 8.596, 18.714], [-9.801, 11.331, 18.738], [-10.953, 14.041, 18.713], [-5.752, 8.616, 18.781], [-6.986, 11.313, 18.734], [-8.139, 14.098, 18.638], [-5.29, 14.022, 18.757], [-10.629, 9.964, 21.05], [-11.814, 12.691, 21.05], [-7.78, 9.964, 21.05], [-8.966, 12.691, 21.05], [-10.151, 15.418, 21.05], [-13.478, 9.964, 21.05], [-6.117, 12.691, 21.05], [-7.302, 15.418, 21.05], [-4.453, 15.418, 21.05], [-11.461, 8.601, 23.38], [-12.646, 11.328, 23.38], [-8.612, 8.601, 23.38], [-9.797, 11.328, 23.38], [-10.983, 14.055, 23.38], [-5.763, 8.601, 23.38], [-6.948, 11.328, 23.38], [-8.134, 14.055, 23.38], [-5.285, 14.055, 23.38]]}, "structure_relaxed_by_DFT": {"cell_angstrom": [[2.141, 8.181, 0.0], [-8.547, 0.0, 0.0], [0.0, 0.0, 28.88]], "elements": ["B", "B", "B", "B", "V", "V", "V", "V", "V", "V", "V", "V", "B", "B", "B", "B", "B", "B", "B", "B", "V", "V", "V", "V", "V", "V", "V", "V", "B", "B", "B", "B", "B", "B", "B", "B", "V", "V", "V", "V", "V", "V", "V", "V", "B", "B", "B", "B", "B", "B", "B", "B", "V", "V", "V", "V", "V", "V", "V", "V", "B", "B", "B", "B", "B", "B", "B", "B", "V", "V", "V", "V", "V", "V", "V", "V", "B", "B", "B", "B", "Nb", "Nb", "Nb", "Nb", "Nb", "Nb", "Nb", "Nb", "Nb", "Nb", "Nb", "Nb", "Nb", "Nb", "Nb", "Nb", "Nb", "Nb", "Nb", "Nb", "Nb", "Nb", "Nb", "Nb", "Nb", "Nb", "Nb", "Nb", "Nb", "Nb", "Nb", "Nb", "Nb", "Nb", "Nb", "Nb"], "positions_angstrom": [[-3.172, 3.619, 5.5], [-7.445, 3.619, 5.5], [-2.101, 7.709, 5.5], [-6.375, 7.709, 5.5], [-0.024, 1.686, 5.672], [-4.297, 1.686, 5.672], [1.047, 5.777, 5.672], [-3.226, 5.777, 5.672], [-2.092, 0.062, 6.098], [-6.365, 0.062, 6.098], [-1.021, 4.152, 6.098], [-5.295, 4.152, 6.098], [-2.204, 2.276, 6.079], [-6.477, 2.276, 6.079], [-1.133, 6.367, 6.079], [-5.407, 6.367, 6.079], [-3.124, 1.46, 7.49], [-7.398, 1.46, 7.49], [-2.054, 5.551, 7.49], [-6.327, 5.551, 7.49], [-3.235, 3.667, 7.68], [-7.508, 3.667, 7.68], [-2.164, 7.758, 7.68], [-6.438, 7.758, 7.68], [-1.03, 2.022, 8.067], [-5.303, 2.022, 8.067], [0.041, 6.113, 8.067], [-4.232, 6.113, 8.067], [-2.199, 0.146, 8.267], [-6.472, 0.146, 8.267], [-1.128, 4.237, 8.267], [-5.402, 4.237, 8.267], [-2.066, 3.414, 9.541], [-6.34, 3.414, 9.541], [-0.996, 7.505, 9.541], [-5.269, 7.505, 9.541], [-3.236, 1.535, 9.714], [-7.51, 1.535, 9.714], [-2.166, 5.626, 9.714], [-6.439, 5.626, 9.714], [0.048, 3.986, 10.124], [-4.228, 3.994, 10.121], [1.117, 8.07, 10.133], [-3.163, 8.076, 10.116], [-1.122, 2.1, 10.3], [-5.414, 2.105, 10.282], [-0.05, 6.19, 10.308], [-4.336, 6.198, 10.304], [-2.054, 1.278, 11.587], [-6.337, 1.292, 11.589], [-0.991, 5.369, 11.59], [-5.269, 5.381, 11.596], [-2.145, 3.484, 11.771], [-6.426, 3.496, 11.774], [-1.078, 7.578, 11.756], [-5.361, 7.588, 11.781], [0.037, 1.849, 12.181], [-4.218, 1.866, 12.092], [1.115, 5.949, 12.216], [-3.154, 5.936, 12.164], [-0.069, 4.059, 12.337], [-4.334, 4.073, 12.333], [1.013, 8.14, 12.357], [-3.263, 8.146, 12.307], [-0.975, 3.236, 13.795], [-5.226, 3.256, 13.748], [0.093, 7.308, 13.696], [-4.161, 7.325, 13.691], [-2.153, 1.329, 13.787], [-6.368, 1.351, 13.816], [-1.066, 5.432, 13.794], [-5.322, 5.476, 13.824], [-3.14, 3.756, 14.139], [-7.374, 3.787, 14.07], [-2.077, 7.901, 14.045], [-6.341, 7.947, 14.209], [0.031, 1.929, 14.396], [-4.243, 1.868, 14.134], [1.033, 5.999, 14.55], [-3.162, 5.982, 14.354], [-10.628, 9.972, 16.291], [-11.924, 12.544, 16.218], [-7.829, 10.056, 16.27], [-9.054, 12.905, 16.38], [-10.26, 15.541, 16.137], [-13.585, 9.891, 16.344], [-6.227, 12.638, 16.295], [-7.058, 15.484, 16.099], [-4.398, 15.216, 16.555], [-11.483, 8.601, 18.634], [-12.649, 11.338, 18.623], [-8.648, 8.6, 18.645], [-9.834, 11.333, 18.689], [-11.01, 14.058, 18.654], [-5.772, 8.611, 18.726], [-7.008, 11.29, 18.638], [-8.151, 14.067, 18.586], [-5.33, 14.032, 18.674], [-10.653, 9.965, 20.945], [-11.838, 12.692, 20.945], [-7.804, 9.965, 20.945], [-8.989, 12.692, 20.945], [-10.175, 15.42, 20.945], [-13.502, 9.965, 20.945], [-6.141, 12.692, 20.945], [-7.326, 15.42, 20.945], [-4.477, 15.42, 20.945], [-11.484, 8.602, 23.276], [-12.67, 11.329, 23.276], [-8.636, 8.602, 23.276], [-9.821, 11.329, 23.276], [-11.007, 14.056, 23.276], [-5.787, 8.602, 23.276], [-6.972, 11.329, 23.276], [-8.158, 14.056, 23.276], [-5.309, 14.056, 23.276]]}, "notes_on_the_results": {"warnings": ["The ceramic's top, from which the height is taken, is at its highest B, and 0.21 Å above the bare face's. Of the atoms in its outer 1 Å, 1 of 8 B has risen by 0.21 Å, 1 of 8 B has sunk by 0.21 Å and 2 of 8 V have sunk by 0.11 to 0.13 Å. The rest have kept their heights within 0.1 Å.", "By PET-MAD's energies of known phases, these two would react, by 0.03 eV an atom. This is their contact before any new phase has grown."]}, "run_times": ["search of a film's placings with PET-MAD (116 atoms): 59 s on 16 vCPUs (Intel Xeon).", "r²SCAN+rVV10 relaxation of a slab, 5 runs (36 to 116 atoms): 23 to 201 s each on 16 vCPUs (AMD EPYC, Intel Xeon)."]}